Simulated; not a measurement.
{"formula": "PbMn3(CO3)4", "space_group": "R32", "property": "band gap", "method": {"name": "HSE06, without phonons or spin–orbit coupling, but for the values that name the coupling", "program": "dft", "known_error": "In our tests on 44 magnetic insulators of 3d metals, HSE06 missed the measured gap, mostly an edge of absorption, by 0.7 eV on average, and was usually too wide."}, "notes": ["Whether the gap is direct is judged in the zone of the magnetic cell, which is twice as large as the crystal's primitive cell and folds its bands.", "Excitations within a partly filled d shell can absorb light far below this gap.", "That is with the moments along c, and is only an estimate, since a magnet's band edges may be other states in the two methods.", "The remaining notes are on the crystal's structure and ground state.", "r²SCAN+U can choose the wrong magnetic order, or give one to a crystal that really has none."], "caution": "The crystal's structure or ground state is in some doubt; see the notes after the results.", "values": {"band_gap_eV": 5.02, "gap_type": "indirect", "least_direct_gap_eV": 5.06, "band_gap_with_spin_orbit_eV": 4.33, "sizes_of_the_largest_moments_within_atomic_spheres_μB": {"Mn": 4.26}}, "structure": {"cell": {"a": 9.841, "c": 8.22}, "sites": [["Pb", "3a", 0, 0, 0], ["Mn", "9d", 0.5401, 0, 0], ["C", "3b", 0, 0, 0.5], ["C", "9e", 0.4579, 0, 0.5], ["O", "9e", 0.5891, 0, 0.5], ["O", "9e", 0.869, 0, 0.5], ["O", "18f", 0.0042, 0.2079, 0.1853]], "relaxed_in": "r²SCAN+U (U = 1.7 eV on Mn)", "starting_structure": "a calculated one from the Alexandria database"}, "ground_state": {"method": "r²SCAN+U", "program": "dft", "energy_above_hull_meV_per_atom": 16, "band_gap_eV": 3.99, "band_gap_with_spin_orbit_eV": 3.3, "magnetic_order": "antiferromagnetic"}, "notes_on_the_results": {"notes": ["The gap with spin–orbit coupling is HSE06's, less the 0.69 eV that the coupling takes from the gap in r²SCAN+U on this structure.", "The remaining notes are on the crystal's structure and ground state.", "The ground state's band edges weren't searched for again with spin–orbit coupling, so its gap with that may be too wide."]}, "run_times": {"this_property": ["HSE06 single point with band energies (40 atoms, 12 k-points, bands at 10 k-points, spin-polarised): 7.8 min on 16 vCPUs (AMD EPYC)."]}}